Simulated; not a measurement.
{"formula": "RbSm(CO3)2", "space_group": "C2/c", "property": "Bader charges", "method": {"name": "r²SCAN, with Bader's analysis of the density", "program": "our DFT code", "known_error": "In our tests on ten compounds of lanthanides with 4f in the core, our DFT code's charge on the lanthanide was 0.03 to 0.08 e higher than VASP's, and no other element's differed by more."}, "notes": ["A Bader charge is not an oxidation state: in a salt it's usually smaller, and in an alloy it also counts how the atoms share the space.", "Our own script averages the atoms' charges, and gives any maximum of the density on a bond between two like atoms of a non-metal or metalloid to those atoms.", "The remaining notes are on the crystal's structure and ground state.", "Sm is calculated as trivalent, with its 4f electrons held in the core, so their moment and levels are left out. Its PAW file is pslibrary's, regenerated with an added f projector that was set by agreement with VASP.", "Sm's empty 4f level may really lie below the conduction band, and narrow the gap.", "The gap in r²SCAN is usually too narrow, unless a real 4f level lies inside it."], "values": {"mean_charges_e": {"Rb": 0.89, "Sm": 2.34, "C": 2.36, "O": -1.33}, "mean_basin_volumes_Å3": {"Rb": 25.1, "Sm": 15.1, "C": 3.2, "O": 15.7}}, "structure": {"cell": {"a": 8.803, "b": 9.589, "c": 7.154, "beta": 111.08}, "sites": [["Rb", "4e", 0, 0.1159, 0.25], ["Sm", "4e", 0, 0.5982, 0.25], ["C", "8f", 0.2279, 0.3786, 0.2531], ["O", "8f", 0.0865, 0.3829, 0.107], ["O", "8f", 0.1738, 0.2212, 0.73], ["O", "8f", 0.2407, 0.0212, 0.6198]], "relaxed_in": "r²SCAN", "starting_structure": "a calculated one from the Materials Project"}, "ground_state": {"method": "r²SCAN", "program": "our DFT code", "energy_above_hull_meV_per_atom": 0, "magnetic_order_without_4f_moments": "none"}, "run_times": {"this_property": ["Our DFT code, r²SCAN single point with Bader charges (20 atoms, 144 k-points): 17 s on 16 vCPUs (AMD EPYC)."]}}